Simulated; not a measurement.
{"film": "amorphous In–Ga–Zn oxide (In:Ga:Zn = 3:2:1)", "defect": "one added H", "method": "Plane-wave PAW DFT in VASP 6.6.1, with the potentials In_d, Ga_d_GW, Zn, O and H, at 450 eV, in a periodic amorphous cell of about 72 metal atoms, made self-consistent at the one k-point (¼, ¼, ¼). Each run begins with a rough one in PBEsol, which in a charged cell gives a BRMIX warning, as it starts from neutral atoms. Every run is a single point at a structure that r²SCAN relaxed in our DFT code, in a cell that a learned potential had quenched. A defect's structure is a minimum from a search about one site. It needn't be the lowest there, nor its charge the stable one. The cell has one defect for about 100 O, and a uniform background cancels any charge. Its O are matched to the perfect film's by the least movement, which also names any vacant site, and a distance from the defect is from the nearest of that site and its H. r²SCAN and LAK are meta-GGAs, and HSE06 is a screened hybrid. A quadrupole coupling, as NMR sees it, is C_Q = eQV_zz/h, where V_zz is the largest principal value in size of the electric field gradient at the nucleus, with the atoms at rest and no spin. η is that tensor's asymmetry, from 0 to 1, and near 1 the sign of C_Q means little. Q is 2.85783 for ²H, −25.58 for ¹⁷O, 772 for ¹¹⁵In, 107 for ⁷¹Ga and 122 for ⁶⁷Zn, in mb (Pyykkö, Mol. Phys. 116, 1328, 2018), the last good to 8%. The cores are frozen, so their polarisation is left out. The atoms described are any H, any hydroxyl's O, the nearest metal to any H on metal and, where electrons are trapped, the nearby metal or pair of metals whose spheres gain most s electrons in r²SCAN. Beside an H, those must also match the metals that hold the electrons in our DFT code. If that leaves no O or no metal, the most changed one is added, which is that within 4 Å whose 1s level the defect moves most, up or down. In, Ga and Zn count as bonded to O within 2.65, 2.35 and 2.5 Å, and to H within 2.45, 2.2 and 2.25, and H to O within 1.3.", "film's_making": "The film is modelled by 8 cubic, periodic and stoichiometric cells of 174 atoms, with no surface and no hydrogen of their own. A learned potential cooled each from a melt, at 10 K/ps from 1,900 to 700 K, at no pressure. r²SCAN relaxed the cells to zero pressure, though a cube keeps a shear stress of about 1 GPa, and aged them: it put a vacancy (neutral, and +2) or a proton at each O, or a hydride beside each metal atom, relaxed, undid that and relaxed again, and kept any form that was over 0.04 eV lower with no O–O or metal–metal bond. A wider search can still find lower ones. A sputtered or ALD film isn't made so, and its structure may differ.", "known_errors": "Against PySCF's r²SCAN with all electrons in 11 small molecules, the gradients at In, Ga and Zn were on average 10 to 12% too small with the usual potentials, and 2 to 4% with semicore ones, which free the next s and p shells. With either they were about 4% too small at O, and 3% too large at H. In four cells of amorphous InGaZnO₄, semicore potentials raised In's by 10%, Ga's by 9% and Zn's by 4%. No value here is corrected for that. In five defects' cells with the usual potentials, a cutoff of 600 eV or four k-points moved an element's in r²SCAN by under 1% on average. No larger cell was tried, and no second code has repeated a film.", "lab_check": "Against seven measured couplings of Zn, Ga and O in crystalline oxides and hydroxides, r²SCAN's median miss was 20%, which misses our bar of 15%, LAK's 20% and HSE06's 18%. r²SCAN's were 20 to 26% too small at three Ga, 43% at the one Zn, and up to 17% too large at three O. With semicore potentials, which we tried afterwards, its median miss was 18%. We found none at In or H, or in a film.", "series": "Quadrupole couplings: added H atoms in amorphous In–Ga–Zn oxide (In:Ga:Zn = 3:2:1)", "cell": {"name": "cell 1, site 157", "atoms_with_no_defect": "In36 Ga24 Zn12 O102", "side_Å": 13.07, "film's_density_g/cm³": 6.15}, "charge": "−1", "hydrogen_is": "H on metal", "atoms_within_4_Å_of_the_defect_or_described_below,_by_their_numbers_in_this_cell,_xyz_in_Å": "H 174: 0.00 0.00 0.00; In 17: -0.92 0.36 1.41; O 79: -2.02 -0.35 -1.54; O 168: 2.39 -1.17 0.62; O 110: 0.96 0.83 2.46; O 118: 0.20 1.59 -2.26; Zn 65: 1.22 -2.53 -0.29; O 145: 1.62 -1.41 -1.98; In 23: 2.81 0.08 -1.20; Ga 47: -1.47 0.93 -2.68; Ga 36: -1.56 -2.04 -1.93; O 77: -3.01 0.49 1.08; Ga 42: 2.26 -0.45 2.30; O 88: -1.56 -1.62 2.36; O 157: -0.90 3.16 0.66; Zn 70: -0.28 3.18 -1.20; O 128: -0.46 -3.22 -1.06; O 121: 3.13 1.85 -0.08; O 99: -1.53 1.08 3.35; O 85: -2.58 2.28 -1.95", "about_this_form": ["This form came from a search for H on metal, which usually isn't the lowest at this charge: in r²SCAN a hydroxyl beside a metal–metal bond is often lower."], "nuclei": [{"nucleus": "²H of atom 174", "is": "an H on metal", "neighbours_(and_how_many_O_each_metal_has)": "In at 1.73 Å (4 O); nearest O at 2.56 and 2.73 Å", "C_Q_MHz": {"r²SCAN": 0.06, "LAK": 0.063, "HSE06": 0.06}, "η": {"r²SCAN": 0.03, "LAK": 0.02, "HSE06": 0.04}}, {"nucleus": "¹⁷O of atom 110", "is": "the most changed O within 4 Å", "neighbours_(and_how_many_O_each_metal_has)": "Ga at 1.82 Å (4 O), In at 2.11 Å (6 O), In at 2.21 Å (4 O)", "from_the_defect_Å": 2.77, "in_the_perfect_film": "Ga at 1.85 Å (4 O), In at 2.08 Å (5 O), In at 2.25 Å (6 O)", "moved_from_there_Å": 0.28, "in_the_perfect_film_in_r²SCAN": {"C_Q_MHz": 5.11, "η": 0.32}, "C_Q_MHz": {"r²SCAN": -3.78, "LAK": -3.54, "HSE06": -3.95}, "η": {"r²SCAN": 0.93, "LAK": 0.89, "HSE06": 0.96}}, {"nucleus": "¹¹⁵In of atom 17", "is": "the nearest metal to an H on metal", "neighbours": "O at 2.12, 2.15, 2.21 and 2.28 Å; H at 1.73 Å; nearest metal In at 3.28 Å", "from_the_defect_Å": 1.73, "in_the_perfect_film": "O at 2.03, 2.08, 2.12, 2.33 and 2.36 Å; nearest metal In at 3.28 Å", "moved_from_there_Å": 0.29, "in_the_perfect_film_in_r²SCAN": {"C_Q_MHz": -384, "η": 0.17}, "C_Q_MHz": {"r²SCAN": 476, "LAK": 468, "HSE06": 496}, "η": {"r²SCAN": 0.93, "LAK": 0.94, "HSE06": 0.94}}], "other_atoms_within_4_Å": {"columns": "the atom (and its neighbours), its distance from the defect in Å, C_Q in MHz in the perfect film in r²SCAN, the same here in r²SCAN, LAK and HSE06, and η here in r²SCAN", "rows": ["O 79 (InGa2, was Ga2) 2.56 4.89 5.55 5.31 5.68 0.56", "O 168 (In2GaZn) 2.73 -3.07 -3.33 -3.16 -3.45 0.43", "O 118 (Ga2Zn) 2.77 3.70 4.20 3.97 4.34 0.21", "Zn 65 (5 O) 2.83 17.6 18.6 19.1 18.8 0.60", "O 145 (In2Zn) 2.91 4.57 4.55 4.14 4.81 0.94", "In 23 (5 O) 3.05 244 -251 -249 -266 0.90", "Ga 47 (4 O) 3.20 -15.9 16.0 16.2 16.7 0.61", "Ga 36 (4 O) 3.22 -15.5 -19.1 -19.2 -19.9 0.78", "O 77 (In3) 3.24 5.10 4.88 4.49 5.13 0.50", "Ga 42 (4 O) 3.25 -11.6 -9.9 -10.1 -10.4 0.83", "O 88 (In4) 3.26 -1.82 1.47 1.38 1.57 0.86", "O 157 (InGaZn, was In2GaZn) 3.35 2.56 -3.14 -2.97 -3.28 0.97", "Zn 70 (4 O) 3.41 19.5 22.4 22.9 23.0 0.55", "O 128 (Ga2Zn2) 3.43 -2.46 -3.26 -3.09 -3.41 0.21", "O 121 (In2Ga) 3.64 5.67 5.68 5.23 5.96 0.08", "O 99 (In4) 3.84 -2.10 -2.46 -2.28 -2.57 0.92", "O 85 (In2Ga) 3.96 4.58 4.11 3.87 4.32 0.35"]}, "run_times": ["r²SCAN ground state, with core levels and field gradients, in VASP, 2 runs (174 to 175 atoms): 724 to 734 s each on 16 vCPUs (AMD EPYC, Intel Xeon).", "LAK ground state, with core levels and field gradients, in VASP (175 atoms): 586 s on 16 vCPUs (Intel Xeon).", "HSE06 ground state, with core levels and field gradients, in VASP (175 atoms): 4,691 s on 16 vCPUs (Intel Xeon)."]}